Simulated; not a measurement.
{"material": "amorphous Y₀.₆Ga₀.₄O₀.₉₁N₀.₃₉ on 4H-SiC", "family": "amorphous insulators on GaN and silicon carbide", "design": {"channel": "4H-SiC", "host": "Y", "guest": "Ga", "share": 0.4, "nitrogen": 0.3}, "what": "one cell of amorphous Y₀.₆Ga₀.₄O₀.₉₁N₀.₃₉", "formula": "Ga20Y30N20O45", "method": "Quenched from the melt with the learned potential PET-MAD, which also gave the vibrations, and relaxed with its cell in r²SCAN (our DFT code). The gap with vibrations is from one snapshot, so its difference from the gap at rest is noisy. A gap is at Γ. It passes over one filled level for every 20 anions, and up to as many empty ones that are spread over fewer than ten atoms. The optical permittivity is from r²SCAN in VASP.", "check_against_measurements": {"summary": "Barriers for holes were compared with 18 photoemission values from three groups, mostly of simple oxides on GaN. A change of insulator within one group's values was 0.63 eV off, against 1.03 eV for predicting no change, but among the metal oxides alone it was hardly better than predicting no change. Barriers for electrons failed the same check (1.6 eV off, no better than no change), and oxynitrides, the interface's own dipole and the other properties are unchecked.", "properties": {"barrier for holes": {"bar": "missed, with an error in a change of 0.63 eV, where 0.5 was allowed and predicting no change gives 1.03", "least_change_taken_as_resolved": "0.65 eV"}}, "failed": {"barrier for electrons": "an error in a change of 1.63 eV, against a bar of 0.50 and 1.60 for predicting no change"}}, "known_limit": "Against 12 measured cases on GaN and SiC, ten of this method's conduction edges were within about 0.8 eV, as often high as low. MgO's was about 3 eV too low, and that of an oxide of Al and Ti 1.5 eV too high. So a change in the barrier for electrons between insulators was no better than predicting none.", "caveats": ["By our own rule, a cell is partly crystallised if its cations' strongest Bragg peak is over half a perfect crystal's. Glassy ones have 0.15 to 0.4 of it, and some lie between.", "The hybrid's gaps of these glasses can miss those of real films by about 2 eV either way. Silica's is 9.9 eV against a measured 8.9 (Afanas'ev and Stesmans, 2000), and MgO's barriers on GaN are 2.3 eV for holes and 0.1 for electrons, against a measured 1.2 and 2.8 (Supardan and colleagues, 2019)."], "quench_ps": 14.1, "partly_crystallised": false, "density_g_cm3": 4.931, "optical_permittivity_zz": 4.185, "gap_ev": {"r2scan": 2.752, "hse06": 3.593, "dielectric_dependent_pbe0": 4.227, "dielectric_dependent_pbe0_with_vibrations": 3.854}, "cations": {"Ga": {"anions_around": 3.9, "median_bond_angstrom": 1.896}, "Y": {"anions_around": 5.867, "median_bond_angstrom": 2.314}}, "largest_force_left_ev_angstrom": 0.045, "structure_from_learned_potential": {"lattice_angstrom": [[11.993, 0.0, 0.0], [0.0, 11.993, 0.0], [0.0, 0.0, 11.993]], "sites_fractional": [["Ga", 0.7495, 0.0868, 0.534], ["O", 0.8651, 0.862, 0.5545], ["O", 0.3692, 0.7802, 0.767], ["O", 0.5716, 0.9666, 0.6957], ["N", 0.6186, 0.0164, 0.4767], ["O", 0.532, 0.6979, 0.9962], ["Ga", 0.0036, 0.9048, 0.2446], ["Ga", 0.8951, 0.4888, 0.4753], ["N", 0.6906, 0.7524, 0.4034], ["Y", 0.8969, 0.7065, 0.6888], ["N", 0.4181, 0.4817, 0.1455], ["O", 0.0408, 0.2176, 0.001], ["Y", 0.1044, 0.5287, 0.887], ["Y", 0.6809, 0.8459, 0.5807], ["Y", 0.9856, 0.2463, 0.4029], ["O", 0.7969, 0.0642, 0.1211], ["O", 0.1524, 0.7098, 0.8804], ["Y", 0.5642, 0.2042, 0.4386], ["Y", 0.447, 0.2092, 0.726], ["O", 0.9375, 0.0312, 0.8528], ["Y", 0.4094, 0.6812, 0.5994], ["Ga", 0.2877, 0.4522, 0.0499], ["N", 0.9415, 0.6274, 0.5257], ["O", 0.7868, 0.5734, 0.015], ["Ga", 0.7555, 0.3182, 0.3433], ["Ga", 0.5243, 0.8497, 0.052], ["O", 0.1309, 0.5059, 0.0669], ["N", 0.3614, 0.102, 0.5853], ["O", 0.8671, 0.2989, 0.2317], ["N", 0.3907, 0.1035, 0.8722], ["O", 0.6834, 0.1563, 0.9242], ["N", 0.1693, 0.1739, 0.4591], ["Y", 0.3302, 0.6994, 0.9445], ["O", 0.1501, 0.9384, 0.5839], ["Y", 0.948, 0.1599, 0.1481], ["Y", 0.5719, 0.5198, 0.0424], ["O", 0.6966, 0.4759, 0.6036], ["N", 0.7763, 0.4683, 0.3753], ["O", 0.6713, 0.568, 0.839], ["Ga", 0.1986, 0.0836, 0.5918], ["Ga", 0.6099, 0.5538, 0.7024], ["O", 0.0696, 0.3747, 0.7872], ["Y", 0.3721, 0.6251, 0.2627], ["N", 0.7899, 0.2224, 0.4625], ["N", 0.0171, 0.3945, 0.5019], ["N", 0.4475, 0.5773, 0.4377], ["Y", 0.0211, 0.8816, 0.9322], ["Ga", 0.421, 0.2267, 0.9705], ["O", 0.0752, 0.8459, 0.1158], ["O", 0.2033, 0.5963, 0.3211], ["Ga", 0.67, 0.7412, 0.2528], ["Ga", 0.3289, 0.1771, 0.4393], ["Y", 0.1535, 0.3321, 0.6354], ["Y", 0.099, 0.6501, 0.1815], ["O", 0.6823, 0.3667, 0.0519], ["Ga", 0.3928, 0.4356, 0.8098], ["N", 0.6232, 0.8696, 0.1737], ["O", 0.2243, 0.7131, 0.5667], ["Y", 0.5086, 0.9288, 0.3383], ["Y", 0.2328, 0.8475, 0.4346], ["Ga", 0.1762, 0.2111, 0.0795], ["O", 0.5894, 0.2433, 0.6167], ["Y", 0.7131, 0.7349, 0.9202], ["O", 0.8575, 0.8465, 0.2342], ["O", 0.4281, 0.863, 0.5097], ["O", 0.6496, 0.597, 0.2052], ["O", 0.269, 0.7027, 0.1187], ["N", 0.3787, 0.8894, 0.0078], ["O", 0.0859, 0.1506, 0.6826], ["N", 0.4042, 0.3117, 0.4091], ["N", 0.3014, 0.2936, 0.0569], ["O", 0.2489, 0.4688, 0.5543], ["N", 0.8052, 0.3482, 0.8278], ["O", 0.4371, 0.0996, 0.346], ["O", 0.3759, 0.8112, 0.2908], ["Y", 0.2613, 0.8857, 0.1548], ["Y", 0.1246, 0.5742, 0.4805], ["N", 0.507, 0.338, 0.88], ["Y", 0.6363, 0.5768, 0.4488], ["Y", 0.7529, 0.3048, 0.6428], ["Y", 0.9759, 0.2233, 0.8339], ["O", 0.1181, 0.2251, 0.2267], ["O", 0.2054, 0.0565, 0.0745], ["Y", 0.1899, 0.8129, 0.7277], ["Y", 0.8187, 0.5023, 0.1855], ["O", 0.7559, 0.808, 0.7572], ["O", 0.239, 0.9819, 0.3125], ["O", 0.1829, 0.9461, 0.8573], ["O", 0.9278, 0.5895, 0.8268], ["O", 0.9356, 0.6135, 0.2528], ["O", 0.6196, 0.2761, 0.2774], ["O", 0.0068, 0.8312, 0.7507], ["O", 0.4959, 0.1806, 0.0998], ["Ga", 0.8145, 0.4976, 0.878], ["Ga", 0.7742, 0.9141, 0.124], ["O", 0.3192, 0.3285, 0.7212], ["N", 0.9928, 0.0508, 0.2954], ["Y", 0.9685, 0.9885, 0.6625], ["N", 0.8119, 0.0975, 0.6739], ["Ga", 0.3752, 0.4467, 0.4723], ["O", 0.5992, 0.683, 0.6125], ["Ga", 0.2836, 0.0194, 0.9477], ["Ga", 0.6658, 0.3097, 0.8982], ["Y", 0.8907, 0.7535, 0.3975], ["Ga", 0.1416, 0.0952, 0.3173], ["N", 0.302, 0.5166, 0.9046], ["O", 0.0722, 0.8004, 0.3452], ["O", 0.459, 0.5305, 0.7045], ["O", 0.613, 0.8999, 0.9278], ["Ga", 0.4806, 0.997, 0.572], ["Y", 0.4624, 0.9278, 0.8313], ["O", 0.8334, 0.863, 0.9882], ["Y", 0.6688, 0.194, 0.1107], ["Y", 0.7498, 0.0079, 0.8416], ["Y", 0.4254, 0.3053, 0.2149]]}, "structure_after_r2scan": {"lattice_angstrom": [[11.748, 0.062, -0.068], [0.062, 12.068, -0.328], [-0.068, -0.328, 12.032]], "sites_fractional": [["Ga", 0.7574, 0.0837, 0.5352], ["O", 0.8617, 0.8661, 0.5565], ["O", 0.3731, 0.7747, 0.7664], ["O", 0.5732, 0.9823, 0.7058], ["N", 0.6229, 0.0131, 0.4848], ["O", 0.5318, 0.6989, 0.9931], ["Ga", 0.9986, 0.9044, 0.249], ["Ga", 0.8783, 0.4873, 0.4914], ["N", 0.6838, 0.7599, 0.3977], ["Y", 0.8896, 0.7049, 0.6901], ["N", 0.4187, 0.4859, 0.1455], ["O", 0.0363, 0.2248, 0.0065], ["Y", 0.105, 0.5321, 0.8844], ["Y", 0.6761, 0.8454, 0.5817], ["Y", 0.9787, 0.2471, 0.4013], ["O", 0.7927, 0.0586, 0.111], ["O", 0.1515, 0.7133, 0.878], ["Y", 0.5663, 0.1979, 0.4394], ["Y", 0.4533, 0.2062, 0.7297], ["O", 0.9375, 0.0279, 0.8569], ["Y", 0.4131, 0.6756, 0.5985], ["Ga", 0.2875, 0.4569, 0.0462], ["N", 0.9369, 0.6296, 0.5236], ["O", 0.7773, 0.5759, 0.0134], ["Ga", 0.7515, 0.3154, 0.3427], ["Ga", 0.5231, 0.8533, 0.0506], ["O", 0.1282, 0.513, 0.0618], ["N", 0.363, 0.1022, 0.5855], ["O", 0.8565, 0.2821, 0.2245], ["N", 0.3855, 0.1061, 0.8736], ["O", 0.6867, 0.1622, 0.9239], ["N", 0.1656, 0.1735, 0.4666], ["Y", 0.3313, 0.7029, 0.9434], ["O", 0.1544, 0.9371, 0.5875], ["Y", 0.9501, 0.1463, 0.1427], ["Y", 0.5682, 0.5216, 0.0393], ["O", 0.7253, 0.4751, 0.5905], ["N", 0.7789, 0.4647, 0.3658], ["O", 0.6815, 0.5749, 0.82], ["Ga", 0.1999, 0.0833, 0.5951], ["Ga", 0.6212, 0.5483, 0.6837], ["O", 0.0698, 0.3743, 0.7906], ["Y", 0.3694, 0.6269, 0.264], ["N", 0.7863, 0.2176, 0.4585], ["N", 0.0032, 0.3909, 0.5162], ["N", 0.4459, 0.5678, 0.4328], ["Y", 0.0234, 0.8762, 0.9312], ["Ga", 0.4181, 0.2335, 0.9707], ["O", 0.073, 0.8491, 0.118], ["O", 0.1977, 0.6007, 0.3194], ["Ga", 0.6876, 0.7433, 0.2437], ["Ga", 0.329, 0.1695, 0.4403], ["Y", 0.1512, 0.3303, 0.6343], ["Y", 0.0931, 0.6564, 0.1807], ["O", 0.6856, 0.3719, 0.0586], ["Ga", 0.3994, 0.4373, 0.8044], ["N", 0.6247, 0.8667, 0.1715], ["O", 0.2252, 0.7104, 0.5613], ["Y", 0.5241, 0.9137, 0.3443], ["Y", 0.235, 0.8442, 0.4358], ["Ga", 0.1733, 0.2183, 0.0874], ["O", 0.5914, 0.2514, 0.6181], ["Y", 0.7106, 0.7357, 0.9162], ["O", 0.8501, 0.8412, 0.2334], ["O", 0.4417, 0.8551, 0.5231], ["O", 0.65, 0.5967, 0.208], ["O", 0.2698, 0.7073, 0.1192], ["N", 0.3758, 0.8954, 0.0083], ["O", 0.0889, 0.1501, 0.6897], ["N", 0.4006, 0.3028, 0.4072], ["N", 0.2964, 0.3006, 0.0585], ["O", 0.2444, 0.4658, 0.553], ["N", 0.8076, 0.3513, 0.8309], ["O", 0.4399, 0.081, 0.3551], ["O", 0.3755, 0.8116, 0.2986], ["Y", 0.2621, 0.8891, 0.1591], ["Y", 0.12, 0.5691, 0.4765], ["N", 0.5084, 0.3429, 0.885], ["Y", 0.637, 0.5813, 0.4272], ["Y", 0.7637, 0.3015, 0.6438], ["Y", 0.9783, 0.2255, 0.8365], ["O", 0.1151, 0.2244, 0.2355], ["O", 0.1976, 0.0614, 0.0794], ["Y", 0.1907, 0.81, 0.7251], ["Y", 0.8159, 0.494, 0.1798], ["O", 0.7496, 0.8137, 0.7559], ["O", 0.2304, 0.9778, 0.3201], ["O", 0.1849, 0.9449, 0.857], ["O", 0.9282, 0.5962, 0.8283], ["O", 0.9297, 0.6153, 0.2488], ["O", 0.6123, 0.2729, 0.28], ["O", 0.0061, 0.8275, 0.7478], ["O", 0.4957, 0.189, 0.0974], ["Ga", 0.816, 0.5026, 0.8752], ["Ga", 0.7727, 0.9114, 0.1199], ["O", 0.324, 0.3273, 0.7165], ["N", 0.9849, 0.0519, 0.2972], ["Y", 0.9724, 0.988, 0.6699], ["N", 0.8197, 0.1072, 0.6763], ["Ga", 0.3748, 0.4404, 0.4731], ["O", 0.607, 0.6749, 0.6008], ["Ga", 0.2811, 0.0245, 0.9536], ["Ga", 0.6702, 0.3131, 0.9019], ["Y", 0.891, 0.7547, 0.4015], ["Ga", 0.1368, 0.095, 0.3227], ["N", 0.3082, 0.5196, 0.9038], ["O", 0.0681, 0.8029, 0.3453], ["O", 0.4678, 0.5226, 0.695], ["O", 0.6118, 0.903, 0.9299], ["Ga", 0.4842, 0.9989, 0.5746], ["Y", 0.4587, 0.9305, 0.8311], ["O", 0.8386, 0.8542, 0.9877], ["Y", 0.6728, 0.199, 0.1108], ["Y", 0.7472, 0.0089, 0.8407], ["Y", 0.4271, 0.3153, 0.2166]]}, "run_times": ["r²SCAN and HSE06 on the channel's crystal in our DFT code (8 atoms): 8 s on 16 vCPUs (Intel Xeon).", "melt, quench and vibrations of the glass with PET-MAD, 6 runs (115 atoms): 1,914 to 2,595 s each on 4 vCPUs (AMD EPYC).", "r²SCAN relaxation of the glass in our DFT code, 6 runs (115 atoms): 233 to 635 s each on 16 vCPUs (Intel Xeon).", "levels of the glass in our DFT code, once with HSE06 and twice with dielectric-dependent PBE0, 6 runs (115 atoms): 401 to 928 s each on 16 vCPUs (Intel Xeon).", "melt and quench of the insulator on the channel with PET-MAD, 10 runs (282 atoms): 1,161 to 1,772 s each on 16 vCPUs (AMD EPYC).", "r²SCAN relaxation of the stack in our DFT code, 10 runs (378 atoms): 266 to 667 s each on 16 vCPUs (Intel Xeon)."]}